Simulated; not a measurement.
{"formula": "CdC10N2H8Br2", "space_group": "Cmmm", "property": "effective masses", "method": {"name": "r²SCAN+rVV10 without spin–orbit coupling or phonons, as the bare bands' conductivity masses, averaged over each edge's carriers at 300 K", "program": "The DFT code and BoltzTraP2 26.3.1"}, "notes": ["The layers lie in the ac plane.", "A carrier's mass is the harmonic mean over directions.", "The distance to the next band is the least at one k-point, among the states within 0.1 eV of the edge.", "Coordinates of k are in the reciprocal axes of the conventional cell.", "The remaining notes are on the crystal's structure and ground state.", "The gap in r²SCAN+rVV10 is typically 20 to 30% too narrow, by our tests."], "caution": "Some of these results are doubtful; see the notes after them.", "structure": {"cell": {"a": 11.742, "b": 12.521, "c": 3.831}, "sites": [["N", "4g", 0.1985, 0, 0], ["H", "8p", 0.084, 0.3275, 0], ["H", "8p", 0.2064, 0.1639, 0], ["Cd", "2a", 0, 0, 0], ["C", "4g", 0.4371, 0, 0], ["C", "8p", 0.1252, 0.4048, 0], ["C", "8p", 0.2429, 0.4085, 0], ["Br", "4j", 0, 0.1617, 0.5]], "relaxed_in": "r²SCAN+rVV10", "starting_structure": "a measured one from the Crystallography Open Database"}, "values": {"electron_mass_mₑ": 4.5, "electron_masses_by_direction_mₑ": {"along c": 1.6, "along b": 37, "along a": 47}, "electron_mass_within_layers_mₑ": 3.1, "electron_density_of_states_mass_mₑ": 7.6, "effective_density_of_conduction_states_at_300_K_per_cm3": 5.3e+20, "conduction_bottom_at": "zone-boundary point k = (0, 0, 0.5)", "distance_to_the_next_conduction_band_eV": 1.08, "hole_mass_mₑ": 1.2, "hole_masses_by_direction_mₑ": {"along c": 0.41, "along b": 17, "along a": 26}, "hole_mass_within_layers_mₑ": 0.8, "hole_density_of_states_mass_mₑ": 3.1, "effective_density_of_valence_states_at_300_K_per_cm3": 1.4e+20, "valence_top_at": "zone-boundary point k = (0, 1, 0)", "distance_to_the_next_valence_band_eV": 0.37}, "ground_state": {"method": "r²SCAN+rVV10", "program": "dft", "energy_above_hull_meV_per_atom": 193, "magnetic_order": "none"}, "notes_on_the_results": {"notes": ["HSE06 puts the conduction bottom at zone-boundary point k = (0, 1, 0.5), so the electrons' masses may differ from these."], "on_the_method": {"known_error": "We have no test on bands as narrow as its electrons', whose masses depend strongly on the functional, and whose real carriers often hop as small polarons, while in our tests the holes' masses of nine semiconductors were 13% off HSE06's."}}, "run_times": {"this_property": ["r²SCAN+rVV10 single point with band energies, 5 runs (23 atoms, 40 k-points): from 7 s (bands at 46 k-points) to 14 s (bands at 320 k-points) on 16 vCPUs (AMD EPYC), summing to 60 s.", "BoltzTraP2, band interpolation and Boltzmann transport (23 atoms, 3 bands, 453 irreducible k-points): 3 s on 4 vCPUs (Intel Xeon).", "Together these used 16 vCPU-minutes."]}}